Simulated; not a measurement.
{"formula": "BaTi5O11", "space_group": "P2_1/c", "property": "point defect", "of": {"defect": "O vacancy", "site": ["O", "4e", 0.4799, 0.2412, 0.2428]}, "method": {"name": "DD-RSH-CAM supercell at one k-point, with the atoms relaxed from where r²SCAN left them after a search in PBEsol, and corrected for its size, with r²SCAN's changes of energy in a larger supercell of 272 atoms", "program": "VASP 6.6.1, with our DFT code for the band gap and the permittivities, and pydefect 0.10.1 for the correction", "known_error": "Seven anion vacancies' levels were 0.2 eV from measured ones on average; those tests had no larger supercell and no relaxation in the hybrid."}, "notes": ["An element's sites are numbered in the order in which the structure lists them.", "The remaining notes are on the crystal's structure and ground state.", "In a wide-gap oxide of Ti, V, Nb, Ta, Mo or W, the gap in r²SCAN is typically 0 to 15% below the measured edge of absorption, by our tests."], "caution": "Some of these results are doubtful; see the notes after them.", "values": {"host_band_gap_eV": 5.53, "stable_charges": null, "transition_levels": [{"charges": "+2/+1", "above_valence_band_eV": null, "below_conduction_band_eV": null}, {"charges": "+1/0", "above_valence_band_eV": null, "below_conduction_band_eV": null}]}, "structure": {"cell": {"a": 7.545, "b": 14.091, "c": 9.939, "beta": 130.28}, "sites": [["Ba", "4e", 0.0344, 0.0823, 0.2346], ["Ti", "4e", 0.0239, 0.661, 0.6559], ["Ti", "4e", 0.2395, 0.1758, 0.6894], ["Ti", "4e", 0.295, 0.6611, 0.0512], ["Ti", "4e", 0.4764, 0.5095, 0.7314], ["Ti", "4e", 0.4906, 0.1743, 0.07], ["O", "4e", 0.0195, 0.6037, 0.84], ["O", "4e", 0.0123, 0.7477, 0.0063], ["O", "4e", 0.2114, 0.5716, 0.6713], ["O", "4e", 0.2346, 0.2394, 0.8709], ["O", "4e", 0.2474, 0.0871, 0.0254], ["O", "4e", 0.2666, 0.7412, 0.8749], ["O", "4e", 0.2809, 0.0833, 0.5835], ["O", "4e", 0.2991, 0.5909, 0.2281], ["O", "4e", 0.4799, 0.2412, 0.2428], ["O", "4e", 0.4988, 0.0979, 0.9119], ["O", "4e", 0.5063, 0.5745, 0.1065]], "relaxed_in": "r²SCAN", "starting_structure": "a measured one from the Crystallography Open Database"}, "ground_state": {"method": "r²SCAN", "program": "our DFT code", "energy_above_hull_meV_per_atom": 1, "magnetic_order": "none"}, "notes_on_the_results": {"notes": ["Charges from +2 to 0 were calculated, in a supercell of 136 atoms whose images lie 9.9 Å apart. There, at one mean-value k-point, away from Γ, VASP relaxed 17 defect structures with PBEsol, and then, with r²SCAN, the best at each charge that the defect held. A relaxation stops, often at its first step in the second functional, once it is predicted to gain under 4 meV more in the first or 8 meV in the second, and that gain is counted. One that runs out of steps may have up to 50 meV left. The size correction (after Kumagai and Oba) uses a static permittivity of 41 to 60 by axis. Each of three sites of O had its own search through the charges. The numbers here are for the site O9, on which the defect costs least in r²SCAN, to within 0.1 eV, in mid-gap. Of the eleven sites that O has, only three were calculated.", "VASP then relaxed the perfect cell and three of the defect's structures in DD-RSH-CAM, on the same lattice. The perfect cell's atoms moved by up to 0.11 Å, which gained 0.82 eV, and the defect's structures were given the same moves beforehand. The valence-band top is the perfect cell's highest level, moved by r²SCAN's step from its k-point to the true top. The gap of 5.53 eV is DD-RSH-CAM's by our DFT code on r²SCAN's structure, plus the 0.17 eV by which relaxing widened it at the cell's k-point. DD-RSH-CAM's share of exact exchange falls from 100% at short range to 18% at long range, which is the inverse of the crystal's electronic permittivity, and is half way between at 0.3 Å. Where a band edge is made of d levels whose shell isn't full, DD-RSH-CAM's gap can be far too wide: by 1 to 3 eV in the monoxides from MnO to NiO (Liu et al., 2020, J. Phys.: Condens. Matter 32, 015502). In our tests it is 0.7 eV too wide in TiO₂, whose shell is empty, and in LiCoO₂, whose cobalt has no moment, it is 6.5 eV where HSE06 gives 4.2.", "The study in r²SCAN has these doubts. An electron traps itself beside it by 0.43 eV, and in the perfect crystal by 0.36 eV, so the defect hardly binds it, and the energy and levels at a charge of +1 aren't counted. The hybrid started only from its structures, so a level beside a charge of +1 isn't settled here either.", "With r²SCAN, VASP also relaxed the states that are stable or nearly so in a larger supercell, of 272 atoms whose images lie 15.3 Å apart, and corrected them likewise. That changed their energies by −0.09 eV at +2 and −0.06 eV at +1. DD-RSH-CAM wasn't run in that cell, and its energies at those charges are given the same changes.", "As the Fermi level rises through the gap, the defect's charge seems to go from +2 to +1, then 0. (+2/+1) isn't settled, and came out 4.15 eV above the valence-band top and 1.38 eV below the conduction-band bottom. (+1/0) isn't settled: at a charge of 0, a further electron may well be held like the one before it, but this method can't show by how much. It isn't known whether the defect can turn negative.", "Counting from the valence-band top, the study from r²SCAN's energies, in HSE06's gap of 4.3 eV, has (+2/+1) at 3.86 eV; (+1/0) not settled. That puts (+2/+1) 0.43 eV below HSE06's conduction-band bottom. That study's energy at a charge of +1 isn't plain r²SCAN's, whose self-interaction tends to spread a carrier. The trapped electron's energy is taken from its orbital, as calculated in the same structure without that carrier. Not all of that study's levels are settled.", "At a charge of +2, its 3 nearest Ti (at first 1.92 to 2.00 Å away) move about 0.3 Å outwards. At a charge of +1, with one unpaired electron and 94% of the atoms' spin on one Ti, its 3 nearest Ti (at first 1.92 to 2.00 Å away) move by 0.1 to 0.4 Å outwards.", "The defect's own relaxation in DD-RSH-CAM gained 0.07 eV at +2 and 0.24 eV at +1. With self-interaction taken out, the study in r²SCAN traps an electron 0.43 eV from the conduction-band bottom, at a charge of +1. Methods can differ by half an eV or more on such a carrier, even on one structure.", "The following capture's numbers are only for information, and aren't settled, since its level isn't. At a charge of +1 the defect can capture a hole from the valence-band top, which frees 4.15 eV. The atoms then move, by 2.0 amu^½ Å in mass-weighted distance, and give 1.46 eV to phonons, so the emission peaks at 2.69 eV. Of that relaxation, 0.30 eV is the correction for the cell's size, mostly for the ions' polarisation beyond it. The motion and its forces are only those within the cell. By the forces that set off that motion, the phonons' mean energy is 82 meV, and so the Huang–Rhys factor is 18. That makes the band 0.81 eV wide at half its height in the cold, and 0.85 eV at 300 K. The two states' parabolas cross 1.2 eV up, which is the classical barrier to capture without light. Any error in DD-RSH-CAM's gap passes into these energies.", "The levels on the other sites are only for information, and are from r²SCAN's energies in the first supercell, counted from HSE06's valence-band top. On O3 it costs 0.11 eV more in mid-gap, and has (+2/+1) at 3.73 eV; (+1/0) not settled. On O8 it costs 0.14 eV more in mid-gap, and has (+2/+1) at 3.52 eV; (+1/0) at 3.60 eV. Another site is within 0.1 eV of the cheapest somewhere in the gap, and its deepest level may differ from the reported site's by over 0.25 eV, so the real crystal may have both sites' levels. So a lower state on another site may have been missed."]}, "run_times": {"this_property": ["Our DFT code, r²SCAN DFPT permittivity and Born charges with their ground state (68 atoms, 12 k-points, further k-points of its own for the field's response): 90 s on 16 vCPUs (AMD EPYC).", "Our DFT code, RPA@r²SCAN dielectric matrix at one q-point with its ground state (68 atoms, 1 k-point, 3,363 empty bands, 100 eV screening cutoff): 3.6 min on 16 vCPUs (AMD EPYC).", "Our DFT code, DD-RSH-CAM single point (68 atoms, 8 k-points): 6.4 min on 32 vCPUs (Intel Xeon).", "Our DFT code, DD-RSH-CAM's screened stand-in single point with band energies (68 atoms, 8 k-points, bands at 4 k-points): 10 min on 32 vCPUs (AMD EPYC).", "Our DFT code, r²SCAN single point (68 atoms, 12 k-points): 27 s on 4 vCPUs (Intel Xeon 6975P-C).", "Our DFT code, HSE06 single point with band energies (68 atoms, 8 k-points, bands at 4 k-points): 9.8 min on 32 vCPUs (Intel Xeon).", "Our DFT code, r²SCAN single point with band energies (68 atoms, 24 k-points, bands at 4 k-points): 56 s on 4 vCPUs (AMD EPYC 9R45).", "Our DFT code, r²SCAN DFPT Γ-point phonons, permittivity and Born charges with their ground state (68 atoms, 12 k-points, further k-points of its own for the field's response): 8.8 min on 16 vCPUs (AMD EPYC).", "pydefect, finite-size charge corrections, 41 runs: 2 to 12 s each on 4 vCPUs, summing to 3.1 min.", "Its runs, timed or not, include those on the perfect crystal, and the semilocal search for the defect's structures."]}}